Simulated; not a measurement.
{"formula": "ZnSnP2O7", "space_group": "P-1", "property": "relaxed structure and formation energy", "method": {"name": "r²SCAN", "program": "dft", "known_error": "On oxides and halides in our tests, it missed measured formation enthalpies by 0.07 eV per atom and volumes by 1% on average. Its competing phases and elements may have used any of our builds. Put on one zero, their energies agreed within 0.13 meV per atom in nine of ten, but about one magnetic run in fifty ended in another state."}, "notes": ["The values with spin–orbit coupling rest on a further run, with no atom moved. All the others leave it out.", "The hull is built from a list of measured and predicted phases of these elements, in the same method. Most of those were relaxed by a learned potential and then loosely by DFT, which in a few left the potential's cell as it was.", "A label such as P1 counts that element's sites, in the structure's order.", "The gap in r²SCAN is typically 20 to 30% too narrow, by our tests."], "values": {"formation_energy_eV_per_atom": -2.085, "energy_above_hull_meV_per_atom": 39, "cohesive_energy_eV_per_atom": 4.94, "band_gap_eV": 4.13, "gap_is_direct": false, "least_direct_gap_eV": 4.24, "density_g_per_cm3": 3.87, "volume_Å3_per_atom": 13.97, "magnetic_order": "none", "formation_energy_with_spin_orbit_eV_per_atom": -2.082, "band_gap_with_spin_orbit_eV": 4.12, "least_direct_gap_with_spin_orbit_eV": 4.22, "dimensions_of_bonding": 3, "is_polar": false, "nearest_neighbours_Å": {"P–O": 1.5, "Zn–O": 1.91, "Sn–O": 2.17}, "neighbours": {"Zn": "4 O at 1.91 to 2.02 Å [ZnO₄, with angles of 83 to 131°]", "Sn": "5 O (3 at 2.17 to 2.25 and 2 at 2.70 to 2.93 Å) [SnO₃ trigonal pyramid; 1 more O at 3.25 Å]", "P1 and P2": "4 O at 1.50 to 1.62 Å", "O1 and O3": "1 P at 1.50 to 1.52 Å and 1 Sn at 2.17 to 2.19 Å (P–O–Sn 130 to 143°)", "O2": "1 P at 1.55 Å and 2 Zn at 2.01 and 2.02 Å", "O4": "2 P at 1.60 and 1.62 Å (135° apart)", "O5": "1 P at 1.52 Å and 2 Sn at 2.25 and 2.70 Å", "O6": "1 P at 1.52 Å, 1 Zn at 1.94 Å (P–O–Zn 121°) and 1 Sn at 2.93 Å", "O7": "1 P at 1.52 Å and 1 Zn at 1.91 Å (P–O–Zn 122°)"}, "shortest_distances_of_other_pairs_Å": {"Zn–Zn": 3.02, "Zn–Sn": 3.82}, "lowest_mixture_of_other_formulas": [{"formula": "Sn2P2O7", "space_group": "P-1", "share_of_atoms": 0.5, "formation_energy_eV_per_atom": -2.061, "structure_is_from": "the Materials Project"}, {"formula": "Zn2P2O7", "space_group": "Pbcm", "share_of_atoms": 0.5, "formation_energy_eV_per_atom": -2.188, "structure_is_from": "the Materials Project"}], "energy_above_that_mixture_meV_per_atom": 39}, "structure": {"cell": {"a": 6.816, "b": 6.854, "c": 7.269, "alpha": 70.4, "beta": 85.64, "gamma": 73.87}, "sites": [["Zn", "2i", 0.2106, 0.4609, 0.0798], ["Sn", "2i", 0.268, 0.7786, 0.4065], ["P", "2i", 0.1834, 0.3092, 0.7083], ["P", "2i", 0.3653, 0.8359, 0.8269], ["O", "2i", 0.033, 0.28, 0.5862], ["O", "2i", 0.0809, 0.4106, 0.8653], ["O", "2i", 0.2146, 0.834, 0.6846], ["O", "2i", 0.318, 0.0767, 0.8363], ["O", "2i", 0.3329, 0.4303, 0.5905], ["O", "2i", 0.3338, 0.6959, 0.0335], ["O", "2i", 0.413, 0.2179, 0.2352]], "relaxed_in": "r²SCAN", "before_relaxation": {"source": "a calculated one from the Materials Project", "space_group": "P-1", "cell": {"a": 7, "b": 7.049, "c": 7.156, "alpha": 67.09, "beta": 82.47, "gamma": 73.63}, "sites": [["Zn", "2i", 0.2063, 0.4473, 0.0911], ["Sn", "2i", 0.2824, 0.7738, 0.3962], ["P", "2i", 0.1766, 0.2958, 0.7142], ["P", "2i", 0.3696, 0.8261, 0.8411], ["O", "2i", 0.0315, 0.2722, 0.5907], ["O", "2i", 0.077, 0.3976, 0.8738], ["O", "2i", 0.2357, 0.8132, 0.6976], ["O", "2i", 0.2978, 0.0606, 0.8575], ["O", "2i", 0.3346, 0.4104, 0.5858], ["O", "2i", 0.3453, 0.6695, 0.0599], ["O", "2i", 0.41, 0.1931, 0.2289]]}}, "notes_on_the_results": {"notes": ["DFT reaches this structure both by itself and after a learned potential has taken the relaxation's first steps. No distortion of lower symmetry was looked for, except any that an order of spins or orbitals brings, so the crystal may be unstable against one.", "Through its 4 O, Zn shares an edge with 1 Zn, and corners with 1 Sn and 4 P. Through its 5 O, Sn shares an edge with 1 Sn, and corners with 1 Zn and 5 P. Through its 4 O, P1 shares corners with 2 Zn, 3 Sn and 1 P (P–O–P 135°). Through its 4 O, P2 shares corners with 2 Zn, 2 Sn and 1 P (P–O–P 135°).", "The formation energy is relative to hcp Zn, grey Sn, black P (measured enthalpies usually start from red P or else from white P, which lies higher) and O₂ molecules.", "Another structure of this formula, one from the Materials Project in space group P2_1/c, lies 7 meV per atom below the crystal. That structure has a formation energy of −2.092 eV per atom and 13.1 Å³ per atom, and is listed with 44 atoms in its primitive cell. On its own mesh of k-points, that structure's gap is 3.8 eV in r²SCAN.", "The Zn₂P₂O₇ in the mixture lies 3 meV per atom below a measured form, which is in space group C2/c (COD 2310787).", "No moments survive from a start with parallel spins.", "The band gap is indirect, from the zone-boundary point k = (0.5, 0.5, 0.5) to a point near k = (0.14, 0.32, 0.13). The least direct gap lies at a point near k = (0.36, 0.4, 0.38). Here k is in the reciprocal axes of the conventional cell."]}, "run_times": {"relaxation_and_ground_state": ["The learned potential PET-MAD, first guess at the structure, which DFT may not use (22 atoms): 18 s on 4 vCPUs (AMD EPYC).", "r²SCAN single point, 3 runs (22 atoms): from 10 s (36 k-points, spin-polarised) to 17 s (140 k-points) on 16 vCPUs (AMD EPYC), summing to 37 s.", "r²SCAN single point (22 atoms, 3×3×3 k-mesh): 14 s on 4 vCPUs (AMD EPYC).", "r²SCAN relaxation, 2 runs (22 atoms, 9 steps): 16 s (3×3×3 k-mesh) and 18 s (36 k-points) on 16 vCPUs (AMD EPYC).", "r²SCAN single point with band energies, 3 runs (22 atoms, 36 k-points): from 9 s (bands at 45 k-points) to 19 s (bands at 140 k-points) on 16 vCPUs (AMD EPYC), summing to 44 s.", "r²SCAN+SOC single point with band energies (22 atoms, 3×3×3 k-mesh, bands at 15 k-points): 20 s on 16 vCPUs (AMD EPYC).", "Together these used 38 vCPU-minutes."]}}